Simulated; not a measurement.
{"step": "RhCl(CO)2* + B* → Rh(CO)2* + BCl*", "face": "Rh(111)", "about": "Part of a network of reactions for the thermal atomic layer deposition of Rh on itself. The slab was cut from the crystal at rev-vdW-DF2's lattice (a = 3.811 Å), and is 6.6 Å thick, with its lowest 50% of atoms held. In rev-vdW-DF2's tests of this slab with Cl, CO and an adatom, a finer k-mesh than the energies' moved an energy of adsorption by up to 0.01 eV (0.6%), a wider cell (where the site was the same) by 0.04 eV (2.1%), and more held layers by 0.06 eV (3.0%), where the percentages are of those energies' mean size. The clean slab has no moment in rev-vdW-DF2, but r²SCAN+rVV10 has a magnetic state that is 3 meV an atom lower, which isn't used.", "method": "Plane-wave PAW DFT in our DFT code. rev-vdW-DF2 made the structures and vibrations, from starts that learned potentials proposed, and r²SCAN+rVV10, optB88-vdW and RPBE are single points on those structures. optB88-vdW is close kin to rev-vdW-DF2, so their agreement shows little, and RPBE has no dispersion, so it binds large fragments too weakly. A star marks what is adsorbed. Each fragment is alone in its cell on a clean face, where a film that grows is crowded and rough. Energies are electronic, with no zero-point energy unless they say so. The slab is Rh64, with its lowest 32 atoms held, in a cell of 1.01 nm² by 25 Å, with a dipole correction. Its k-mesh is 2×2 shifted for structures and 3×3 shifted for energies, which are extrapolated from a Gaussian smearing of 0.2 eV. Each energy had a search for lower electronic states. rev-vdW-DF2's also tested for a magnet, and the other methods have spin only where it found one. Wavenumbers are with the slab held still, so by the reduced mass the stretch of a bond to one of its atoms is too low, by up to about half where that atom is much the lighter. Reactants and products are each at their lowest found, and apart, from runs that aren't among those timed here. For a metal complex that any cycle doses, a whole silane, H2, O2, O3 and N2O, that is only among the forms in which it lands from the gas. Atoms count as bonded within 1.22 times the sum of their covalent radii plus 0.1 Å, and hollows of different stacking aren't told apart.", "search": "The learned potential PET-MAD began 18 scans and 40 guesses with the bonds half made, and refined the lowest, which it also tried at 24 other places. Another learned potential climbed from 32 copies of the lowest tops. DFT tried 4 of the lowest paths, and a lower one may exist. Moves between sites and conformers are taken to be faster than the step. One calculator jumped between all these structures, which is the likely cause of any warning on its trajectory's energy.", "known_errors": ["Against 15 barriers of small molecules on Ru, Rh, Ir and NiAl, derived from measurements (three are those of functionals that match molecular beams, one of them RPBE), the mean absolute error was 0.41 eV (46% of the mean size) in rev-vdW-DF2, 0.50 (55%) in r²SCAN+rVV10, 0.35 (39%) in optB88-vdW and 0.16 (18%) in RPBE. On average rev-vdW-DF2 put the 7 from the gas 0.56 eV (77%) too low, the 5 splittings on the surface 0.29 eV (31%) too low and the 3 recombinations 0.28 eV (22%) too high. In rev-vdW-DF2, 29 differences between them of over 0.2 eV (0.87 on average) were 58% off, and 86% had the right sign. So rev-vdW-DF2 missed our pass mark (0.2 eV and 25%, with differences under 50% off and 85% right in sign). RPBE met it. Trends between faces are barely tested. No measured case had a halogen, a precursor or a large ligand, or was on Mo or a silicide.", "In all 26 whole reactions that were checked against tabulated enthalpies (of metal halides, carbonyls and RuO₄), all four methods put the way from the gaseous precursor to the film too far uphill, by a mean 1.6 to 1.9 eV a molecule (47% to 57% of the mean size). Their spread doesn't show this error, and how it's shared among the steps is unknown.", "A random 162 steps were searched again on PET-MAD alone, about three times as hard and from another seed. In rev-vdW-DF2 its top was over 0.1 eV lower (about 14% of a typical barrier) in 24, and that much higher in 11. Only 10 of the lower ones were converged saddles that lead to the products, and those were at most 0.5 eV lower.", "As a test of the program alone, VASP made r²SCAN+rVV10 single points on the same structures for 1099 steps of smaller fragments without spin. Its barriers differed from our DFT code's by a mean 0.004 eV (0.6% of their mean size), and by at most 0.03."], "outcome": "The top is a saddle that was converged on DFT's forces, with a negative curvature along its mode. DFT relaxations from its two sides gave the structures before and after it. Those could stop at 0.05 eV/Å, so either may be a shelf and no true minimum.", "top_above_the_reactants_eV": {"rev-vdW-DF2": 0.4, "r²SCAN+rVV10": 0.54, "optB88-vdW": 0.36, "RPBE": 0.19, "range": "0.35 eV, 94% of their mean size (0.18 eV without RPBE)"}, "reaction_energy_eV": {"rev-vdW-DF2": -0.48, "r²SCAN+rVV10": -0.34, "optB88-vdW": -0.46, "RPBE": -0.69, "range": "0.35 eV, 71% of their mean size (0.14 eV without RPBE)", "signs": "agree"}, "rates": {"about": "By transition-state theory, at kT/h over the highest in free energy of the top and the two sides, with no tunnelling, diffusion or count of equivalent paths. Where two fragments meet, a constant is per site, and is to be multiplied by both coverages. The adsorbate's atoms vibrate harmonically on a rigid slab, with imaginary modes and those under 50 cm⁻¹ raised to that, which understates the entropy of what is loosely bound.", "°C": [200, 300, 400], "forward": {"rev-vdW-DF2_zero_point_change_to_the_top_eV": 0.0, "rev-vdW-DF2_prefactor_over_the_top_at_300_°C_per_s": "3.9e+12", "log10_rate_constant_per_s": {"rev-vdW-DF2": [8.4, 9.2, 9.7], "r²SCAN+rVV10": [6.8, 7.8, 8.6], "optB88-vdW": [8.8, 9.5, 10.0], "RPBE": [10.6, 10.9, 11.2], "range": [3.8, 3.1, 2.6], "range_without_RPBE": [2.0, 1.7, 1.4]}}, "backward": {"rev-vdW-DF2_zero_point_change_to_the_top_eV": 0.01, "rev-vdW-DF2_prefactor_over_the_top_at_300_°C_per_s": "4.9e+12", "log10_rate_constant_per_s": {"rev-vdW-DF2": [3.3, 4.9, 6.1], "r²SCAN+rVV10": [3.1, 4.8, 6.0], "optB88-vdW": [3.9, 5.4, 6.5], "RPBE": [3.2, 4.9, 6.0], "range": [0.8, 0.6, 0.5], "range_without_RPBE": [0.8, 0.6, 0.5]}}}, "in_rev-vdW-DF2": {"apart": {"RhCl(CO)2*": "Rh to 3 Rh; C to 1 Rh (×2); Cl to 2 Rh", "B*": "B to 3 Rh", "Rh(CO)2*": "Rh to 3 Rh; C to 1 Rh; C to 3 Rh", "BCl*": "B to 3 Rh"}, "along_the_path": {"before": {"eV_against_the_top_on_the_structures_mesh": -0.01, "parting_Rh1–Cl6_Å": 2.24, "forming_Cl6–B7_Å": 3.51, "bonded": "Rh to 3 Rh; C to 1 Rh (×2); B to 3 Rh"}, "top": {"eV_against_the_top_on_the_structures_mesh": 0.0, "parting_Rh1–Cl6_Å": 2.28, "forming_Cl6–B7_Å": 2.93, "bonded": "Rh to 3 Rh; C to 1 Rh (×2); B to 3 Rh"}, "after": {"eV_against_the_top_on_the_structures_mesh": -0.61, "parting_Rh1–Cl6_Å": 3.84, "forming_Cl6–B7_Å": 1.75, "bonded": "Rh to 3 Rh; C to 1 Rh (×2); B to 3 Rh"}}, "at_the_top": {"bonds_to_the_slab_Å": {"Rh1–Rh(s)": [2.52, 2.71, 2.74], "C2–Rh(s)": [1.95], "C4–Rh(s)": [1.97], "B7–Rh(s)": [1.97, 1.98, 1.98]}, "own_bonds_Å": {"Rh1–C2": 2.02, "C2–O3": 1.18, "Rh1–C4": 2.02, "C4–O5": 1.18, "Rh1–Cl6": 2.28}, "bader_charge_e": -0.05, "bader_charges_e": {"Rh1": 0.43, "C2": 0.87, "O3": -1.06, "C4": 0.83, "O5": -1.07, "Cl6": -0.42, "B7": 0.38}, "work_function_eV": {"clean": 5.43, "with_it": 6.14}, "d_band_centre_of_the_bonded_atoms_when_clean_eV": -1.77, "largest_move_of_a_slab_atom_Å": 0.2, "wavenumbers_cm-1": "21i 41 50 69 84 96 161 210 217 320 368 395 401 407 426 442 447 468 543 1818 1837", "structure_Å": "Rh1 0.00 0.00 2.19; C2 -0.51 -1.95 2.10; O3 -0.77 -2.66 3.00; C4 -1.90 0.70 2.15; O5 -2.62 0.97 3.04; Cl6 1.94 -0.13 3.37; B7 3.68 -0.94 1.16; Rh(s) -1.73 0.62 0.19; Rh(s) -0.36 -1.80 0.16; Rh(s) 1.00 0.63 -0.03; Rh(s) 2.29 -1.79 0.05; Rh(s) 3.69 0.70 0.05; Rh(s) 5.11 -1.78 0.07"}}, "notes_on_the_results": {"doubts": ["Rh(CO)2* has a ligand that touches its Rh only by another atom than the usual C, which is 2.59 Å away."]}, "run_times": ["a search for a fragment's poses with the learned potential PET-MAD (70 atoms): 605 s on 16 vCPUs (AMD EPYC).", "a search for a step's saddles with the learned potential PET-MAD (71 atoms): 2,198 s on 16 vCPUs (Intel Xeon).", "rev-vdW-DF2 search for a saddle and its ends in our DFT code, with the learned potential PET-MAD choosing the steps, 2 runs (71 atoms): 683 to 974 s each on 16 vCPUs (AMD EPYC, Intel Xeon).", "rev-vdW-DF2 relaxation of a slab in our DFT code (64 atoms): 27 s on 16 vCPUs (AMD EPYC).", "rev-vdW-DF2 single point on a slab in our DFT code, with a search for lower electronic states, 3 runs (64 to 71 atoms): 18 to 449 s each on 16 vCPUs (AMD EPYC, Intel Xeon).", "r²SCAN+rVV10 single point on a slab in our DFT code, with a search for lower electronic states, 2 runs (64 to 71 atoms): 101 to 373 s each on 16 vCPUs (AMD EPYC, Intel Xeon).", "optB88-vdW single point on a slab in our DFT code, with a search for lower electronic states, 2 runs (64 to 71 atoms): 40 to 71 s each on 16 vCPUs (AMD EPYC, Intel Xeon).", "RPBE single point on a slab in our DFT code, with a search for lower electronic states, 2 runs (64 to 71 atoms): 29 to 51 s each on 16 vCPUs (AMD EPYC).", "searches for saddles and their ends with a learned potential, and not DFT (71 atoms): 20 s on one shared H100.", "rev-vdW-DF2 force constants of an adsorbate by finite differences in our DFT code, 2 runs (71 atoms): 267 to 810 s each on 16 vCPUs (AMD EPYC, Intel Xeon)."]}